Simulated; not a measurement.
{"formula": "Pt(SeO3)2", "space_group": "Pa-3", "property": "band gap under pressure", "method": {"name": "r²SCAN, from cells of slightly less and more volume with the shape and atoms relaxed, at 0 K", "program": "dft", "known_error": "In our tests of r²SCAN on nine mostly stiff crystals without moments, the gap's dE/d ln V was on average 1.0 eV from the measured one and its dE/dP 7 meV per GPa, though a soft crystal's error per GPa can be many times that."}, "notes": ["The slopes leave out spin–orbit coupling, which can change them.", "The remaining notes are on the crystal's structure and ground state.", "In our tests on compounds of Rh, Ir, Pd, Pt or Au with oxygen or a halogen, the gap in r²SCAN was typically 30 to 50% narrower than HSE06's, which may itself be too wide."], "caution": "Some of these results are doubtful; see the notes after them.", "structure": {"cell": {"a": 7.951}, "sites": [["Pt", "4a", 0, 0, 0], ["Se", "8c", 0.3347, 0.3347, 0.3347], ["O", "24d", 0.0228, 0.5257, 0.7487]], "relaxed_in": "r²SCAN", "starting_structure": "a guess, made by putting other elements into another crystal's structure, and relaxing or resizing it with learned potentials"}, "values": {"gap_slope_with_pressure_meV_per_GPa": 38.9, "gap_slope_with_log_volume_eV": -2.55, "least_direct_gap_slope_with_log_volume_eV": -2.55, "hydrostatic_bulk_modulus_GPa": 65.6}, "ground_state": {"method": "r²SCAN", "program": "dft", "energy_above_hull_meV_per_atom": 0, "band_gap_eV": 1.38, "band_gap_with_spin_orbit_eV": 1.44, "magnetic_order": "none"}, "notes_on_the_results": {"notes": ["With 2% less and more volume (steps of 0.02 in ln V), and the shape and atoms relaxed, the pressure changes by +1.39 and −1.24 GPa, which is a bulk modulus of 65.6 GPa.", "The r²SCAN gap changes by +51 meV when squeezed and by −51 meV when stretched, so dE/d ln V is −2.55 eV and dE/dP is 38.9 meV per GPa.", "The gap stays direct, so the least direct gap has nearly the same slope.", "Its elastic constants didn't settle whether the structure is mechanically stable, and these results are for it with its symmetry kept."]}, "run_times": {"this_property": ["r²SCAN relaxation in a fixed cell, 3 runs (36 atoms, 5×5×5 k-mesh): from 18 s (3 steps) to 23 s (5 steps) on 16 vCPUs (AMD EPYC), summing to 60 s.", "r²SCAN single point with band energies, 3 runs (36 atoms, 3×3×3 k-mesh, bands at 18 k-points): 9 to 11 s each on 16 vCPUs (AMD EPYC), summing to 31 s.", "Together these used 24 vCPU-minutes."]}}